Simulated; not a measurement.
{"formula": "C18H14N2O4", "space_group": "P-1", "property": "electric field gradients and quadrupole couplings", "method": {"name": "r²SCAN+rVV10", "program": "dft", "known_error": "In our tests on 74 crystals, 83 quadrupole couplings of various elements lay typically 10% from the measured ones, and within 25% four times in five, though small ones can be far off."}, "notes": ["The gradients are for atoms at rest. Vzz is the tensor's principal value of largest size. A coupling is the size of eQVzz/h, for the isotope's tabulated quadrupole moment Q (Stone, IAEA, INDC(NDS)-0833, 2021). A site's number counts its element's sites in the structure's order.", "Our tests had no ²H, and no ¹⁴N in a molecule. Where water or a CH₃, NH₃ or NH₄ group turns, a measured coupling is an average, and can be far smaller.", "The remaining notes are on the crystal's structure and ground state.", "In a crystal of molecules, the gap in r²SCAN+rVV10 was typically 35 to 45% narrower than by G₀W₀ in our tests."], "structure": {"cell": {"a": 6.678, "b": 6.759, "c": 8.209, "alpha": 99.3, "beta": 96.85, "gamma": 106.54}, "sites": [["C", "2i", 0.0279, 0.419, 0.0404], ["C", "2i", 0.0413, 0.8339, 0.7817], ["C", "2i", 0.101, 0.6871, 0.8586], ["C", "2i", 0.211, 0.3636, 0.0192], ["C", "2i", 0.2573, 0.2114, 0.0979], ["C", "2i", 0.3094, 0.5409, 0.5105], ["C", "2i", 0.3582, 0.391, 0.5905], ["C", "2i", 0.3943, 0.8047, 0.3257], ["C", "2i", 0.4499, 0.6502, 0.4188], ["H", "2i", 0.1394, 0.916, 0.702], ["H", "2i", 0.1612, 0.5744, 0.5166], ["H", "2i", 0.1941, 0.9613, 0.291], ["H", "2i", 0.2476, 0.6578, 0.8379], ["H", "2i", 0.2475, 0.3027, 0.6591], ["H", "2i", 0.3185, 0.4345, 0.9413], ["H", "2i", 0.3946, 0.1606, 0.0798], ["O", "2i", 0.2259, 0.8534, 0.3635], ["O", "2i", 0.4963, 0.8755, 0.222], ["N", "2i", 0.1349, 0.1159, 0.1973]], "relaxed_in": "r²SCAN+rVV10", "starting_structure": "a measured one from the Crystallography Open Database"}, "values": {"sites": {"C1": {"Vzz_1e21_V_per_m2": 3.32, "asymmetry": 0.36}, "C2": {"Vzz_1e21_V_per_m2": 3.25, "asymmetry": 0.73}, "C3": {"Vzz_1e21_V_per_m2": 2.85, "asymmetry": 0.1}, "C4": {"Vzz_1e21_V_per_m2": 2.79, "asymmetry": 0.1}, "C5": {"Vzz_1e21_V_per_m2": 3.28, "asymmetry": 0.71}, "C6": {"Vzz_1e21_V_per_m2": 3.23, "asymmetry": 0.07}, "C7": {"Vzz_1e21_V_per_m2": 3.21, "asymmetry": 0.08}, "C8": {"Vzz_1e21_V_per_m2": 3.57, "asymmetry": 0.71}, "C9": {"Vzz_1e21_V_per_m2": 2.66, "asymmetry": 0.45}, "H1": {"Vzz_1e21_V_per_m2": 2.74, "asymmetry": 0.09, "isotope": "2H", "quadrupole_coupling_size_MHz": 0.189, "highest_NQR_line_MHz": 0.146}, "H2": {"Vzz_1e21_V_per_m2": 2.92, "asymmetry": 0.04, "isotope": "2H", "quadrupole_coupling_size_MHz": 0.202, "highest_NQR_line_MHz": 0.153}, "H3": {"Vzz_1e21_V_per_m2": 1.17, "asymmetry": 0.29, "isotope": "2H", "quadrupole_coupling_size_MHz": 0.081, "highest_NQR_line_MHz": 0.066}, "H4": {"Vzz_1e21_V_per_m2": 2.93, "asymmetry": 0.07, "isotope": "2H", "quadrupole_coupling_size_MHz": 0.202, "highest_NQR_line_MHz": 0.155}, "H5": {"Vzz_1e21_V_per_m2": 2.86, "asymmetry": 0.03, "isotope": "2H", "quadrupole_coupling_size_MHz": 0.198, "highest_NQR_line_MHz": 0.15}, "H6": {"Vzz_1e21_V_per_m2": 2.92, "asymmetry": 0.07, "isotope": "2H", "quadrupole_coupling_size_MHz": 0.201, "highest_NQR_line_MHz": 0.155}, "H7": {"Vzz_1e21_V_per_m2": 2.76, "asymmetry": 0.05, "isotope": "2H", "quadrupole_coupling_size_MHz": 0.191, "highest_NQR_line_MHz": 0.146}, "O1": {"Vzz_1e21_V_per_m2": 11.6, "asymmetry": 0.04, "isotope": "17O", "quadrupole_coupling_size_MHz": 7.19, "highest_NQR_line_MHz": 2.15}, "O2": {"Vzz_1e21_V_per_m2": -14.7, "asymmetry": 0.11, "isotope": "17O", "quadrupole_coupling_size_MHz": 9.11, "highest_NQR_line_MHz": 2.73}, "N": {"Vzz_1e21_V_per_m2": -7.69, "asymmetry": 0.23, "Vzz_axis": "at 59° to its shortest bond (to C)", "isotope": "14N", "quadrupole_coupling_size_MHz": 3.8, "highest_NQR_line_MHz": 3.07}}}, "ground_state": {"method": "r²SCAN+rVV10", "program": "dft", "energy_above_hull_meV_per_atom": 194, "magnetic_order": "none"}, "notes_on_the_results": {"notes": ["By Löwdin's projections, N's p orbital along the axis of Vzz holds 1.52 electrons, and the two across it 1.18 each on average. These counts move charge from anions to cations, so they compare only between sites with like neighbours, and to about 0.03 electron. In our tests such counts followed large changes of a gradient, but not always those of about 10%."]}, "run_times": {"this_property": ["r²SCAN+rVV10 single point with electric field gradients (38 atoms, 120 k-points): 11 s on 16 vCPUs (AMD EPYC).", "r²SCAN+rVV10 single point (38 atoms, 120 k-points): 14 s on 16 vCPUs (AMD EPYC).", "Together these used 6.7 vCPU-minutes."]}}